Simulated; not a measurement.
{"formula": "SrNi2V2O8", "space_group": "R-3", "property": "magnetic ordering temperature, exchange couplings and magnons", "method": {"name": "r²SCAN+U (U = 2.4 eV on Ni and 1 eV on V) fit to collinear orders' energies, with a classical Monte Carlo", "program": "The DFT code and UppASD 6.0.2", "known_error": "On oxides and fluorides with a U it was mostly too low, and came within a quarter of the measured ordering temperature for 7 of 9 in our first test but only 1 of 11 in a second, where it gave 0.1 to 2 times the measured one, and it was far too high for a ferromagnetic iodide."}, "notes": ["The couplings are from the energies of collinear orders, with the relaxed crystal held. 11 runs were made, in cells of up to 26 atoms. The k-meshes have 36 to 81 points.", "The Curie–Weiss temperature is much rougher than an ordering temperature, and can have the wrong sign where couplings compete.", "A coupling's neighbours are the number of such pairs that an atom of its first site has, on average.", "With the same couplings, quantum spins S would have mean-field and Curie–Weiss temperatures (S + 1)/S times as large as these classical ones.", "With a U the couplings and magnons may still be too strong. Classical spins order too low, which can hide that in the temperature.", "The remaining notes are on the crystal's structure and ground state.", "In our tests on oxides of divalent Mn or Ni, the gap in r²SCAN with a U was mostly too narrow, by up to 1.8 eV.", "r²SCAN+U can choose the wrong magnetic order, or give one to a crystal that really has none."], "caution": "Some of these results are doubtful; see the notes after them.", "values": {"neel_temperature_K": 29, "mean_field_temperature_K": 88, "curie_weiss_temperature_K": -94, "model_keeps_the_order": true, "magnon_bandwidth_meV": 22, "fastest_magnon_speed_km_per_s": 6.6, "mean_spins_with_what_they_induce_μB": {"Ni": 2.0}, "chief_couplings": [{"pair": "Ni–Ni", "distance_Å": 2.89, "neighbours": 3, "spins": "opposed", "J_meV": -8.0}, {"pair": "Ni–Ni", "distance_Å": 5.0, "neighbours": 6, "spins": "parallel", "J_meV": -0.13}, {"pair": "Ni–Ni", "distance_Å": 5.77, "neighbours": 3, "spins": "opposed", "J_meV": 0.19}]}, "structure": {"cell": {"a": 4.999, "c": 21.489}, "sites": [["Sr", "3a", 0, 0, 0], ["Ni", "6c", 0, 0, 0.1706], ["V", "6c", 0, 0, 0.4208], ["O", "6c", 0, 0, 0.3438], ["O", "18f", 0.0092, 0.3264, 0.1112]], "relaxed_in": "r²SCAN+U (U = 2.4 eV on Ni and 1 eV on V)", "starting_structure": "a calculated one from the Open Quantum Materials Database"}, "ground_state": {"method": "r²SCAN+U", "program": "dft", "energy_above_hull_meV_per_atom": 27, "magnetic_order": "antiferromagnetic"}, "notes_on_the_results": {"notes": ["They are fitted to E = −Σ J e·e over pairs of unit vectors, so a positive J favours parallel spins. There are 4 couplings, out to 7.3 Å, which take in those of longer bonds. Of the couplings, 1 is too small to tell from none, and taken as none. The fit misses the energies by 0.01 meV per spin, where those energies span 24 meV per spin.", "All of one atom's couplings add up to: Ni +22.7 meV. In such a sum each counts as positive where it favours this order. In the model, parallel spins lie 24 meV per spin above this order, with the structure held.", "In the model this order is stable against every small turn, so no spiral, canting or other order lies lower.", "In one direction its order has next to no stiffness, since its layers or chains are hardly coupled or since couplings cancel, and a lone layer or chain of such spins never quite orders. So the Monte Carlo's figure is only an estimate: the temperature at which the order spreads across the finite sample that was simulated, or across one of its layers. Whether and where the real crystal orders would depend on its anisotropy and on quantum fluctuations, which are left out.", "The magnons are from linear spin-wave theory without anisotropy. The long waves' speed in the slowest direction couldn't be settled.", "The remaining notes are on the crystal's structure and ground state.", "The crystal lies 27 meV per atom above another structure of this formula, a measured one (COD 2002120) in space group I4_1cd."]}, "run_times": {"this_property": ["r²SCAN+U single point, 2 runs (13 atoms, 81 k-points, spin-polarised): 12 to 20 s each on 4 vCPUs (AMD EPYC).", "r²SCAN+U single point, 9 runs (26 atoms, spin-polarised): from 6 s (49 k-points) to 16 s (36 k-points) on 16 vCPUs, summing to 1.7 min.", "UppASD, classical Heisenberg Monte Carlo temperature scan with the model's ground state and spin waves (2 spins and 12 couplings per cell, supercells of some thousands of spins): 41 s on 16 vCPUs (AMD EPYC).", "Together these used 41 vCPU-minutes."]}}